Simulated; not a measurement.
{"property": "capture of carriers at a defect's level", "host": "4H-SiC", "formula": "SiC", "space_group": "P6_3mc", "defect": "O on a site of C next to an interstitial N", "symbol": "O_C–N_i", "level": "(+1/0)", "lies_on": "the quasi-cubic site of C", "method": "Every value is calculated by DFT, and not measured, in our plane-wave PAW DFT code. Each is under its method's name: the screened hybrid HSE06; DD-r²SCAN, which is r²SCAN with a share of 1/ε∞ = 0.151 of unscreened exact exchange; the middle-range hybrid HISS; or plain r²SCAN, whose gap is too narrow. The cell has 160 sites, on r²SCAN's lattice, with a shifted 2×2×2 k-mesh and smooth cutoffs centred on 510 eV (HSE06 and HISS) and 540 eV (DD-r²SCAN and r²SCAN). Each charge's start came from a search of many sites, shapes and spins in r²SCAN and HSE06, on an earlier build. HSE06 relaxed those starts. To find two states that a downhill path joins, one charge's structure is then given the other charge and relaxed. Each method relaxed both states at those spins, and followed each along the line through the minima, with closed shells kept unpolarised. Lower electronic states were searched for at both minima's structures, and not at the other points. The points take a looser SCF tolerance than the default, which moved a test's energy by under 0.2 meV. Where the carrier leaves its orbital on the defect, the difference of the two curves is extended as a straight line. Levels have Kumagai and Oba's correction (Phys. Rev. B 89, 195205), and count from that method's own band edges. The ions beyond the cell are added, as a second vibration that a point charge displaces, to the relaxation energies, Huang–Rhys factors, light, barriers and cross-sections. Cross-sections follow Alkauskas, Yan and Van de Walle (Phys. Rev. B 90, 075202), on each method's anharmonic curves. All take HSE06's electron–phonon coupling with the bands within 26 meV of the edge, uncorrected for the cell's charge, and a point charge's Sommerfeld factor at HSE06's harmonic mean mass. That analysis is by our own code. There is no spin–orbit coupling, dispersion term, vibrational entropy or narrowing of the gap by vibrations.", "lab_check": {"result": "This kind missed most of the marks that were set before it was compared with measurements. Only its levels passed. The figures are HSE06's, mostly for Si, Ge and GaN, and no gate oxide or silicon nitride was checked.", "levels": "Passed in HSE06 and DD-r²SCAN, and missed in the other two. 55 of 57 were found, and missed by 0.13 eV on average (10% of the gap), and by up to 0.67. DD-r²SCAN's missed by 0.13, HISS's by 0.18 and r²SCAN's by 0.28. Differences within a host missed by 0.14 eV, which is 90% of their mean size, though those over 0.2 eV had the right sign in 93% of pairs. The only three in oxides (Ga₂O₃ and ZnO) were all about 0.4 eV too shallow (34 to 71% of their depth). HSE06's gaps of GaN and AlN are 8% too narrow, and the other hybrids' 5 to 16% too wide. Oxides' gaps may be further off.", "relaxation_energies": "Missed. 20 were too large by 0.17 eV on average (53% of the measured mean), as an offset and not a factor, and the other hybrids' were larger still. In GaN about 0.07 eV of that comes from how the measured ones are defined. Changes within a host were good to 28%, and those over 0.1 eV had the right sign in 96% of pairs. Ten phonon energies were 37% too low, largely as they leave out the ions beyond the cell.", "light": "Missed. All 16 energies were too low, by 0.45 eV on average (17%; DD-r²SCAN's missed by 12% and HISS's by 11%) and by up to 1.3 in ZnO, though changes over 0.2 eV within a host all had the right sign. Ten widths in GaN were within 11% on average, but their order was unreliable.", "cross_sections": "Missed badly. 30 of 44 got a value. The 16 that release under three times their relaxation energy were off by a median factor of 10, and by up to 10⁵. The other 14 were off by a median factor of about 6,000, and by up to 10¹⁰ or more, nearly all too low, as were all 7 at attractive centres.", "barriers": "Missed. The cross-sections' own had a value for only 11, which missed by 0.02 eV on average, or as much as their size. Of the 16 classical barriers on the curves, 8 were under 0.1 eV, and the rest were 0.12 to 2.3 eV. So a high barrier or a small cross-section here doesn't show that the real capture is slow."}, "known_error": "A random sample, of 69 levels of 25 defects, was repeated in HSE06 in a cell about twice as large, at one k-point. In gaps over 2 eV the levels moved by 0.3% of the gap on average, the relaxation energies by 1.5% of their mean and the barriers by 5% of theirs. In narrower gaps those were 1.3%, 7% and 27%, the last mostly in a few cases. Cross-sections typically moved under twofold, but at worst by over 10⁵ (in Ge). By the later, fuller set of those repeats, about one in nine distances between the minima, and one in seven Huang–Rhys factors, moved by 10% or more. Searching 26 crossings in all coordinates changed their barriers by about 20% of their mean, and lowered 5 by over 0.1 eV. In a small cell, VASP's HSE06 repeated 172 sums of the two relaxation energies to 0.3% of their mean in the wider gaps, and to 0.5% in the narrower. In one more it ended in another electronic state, and was 55% higher. A barrier that rests on an extended curve is rough. Searching 61 defects again, with three times the random moves, found a lower state at 7 of their 183 stable charges (4%).", "definitions": "Q is the mass-weighted distance along the straight line from the higher charge's minimum (x = 0) to the lower's (x = 1). A charge's relaxation energy is its energy at the other's structure above its own minimum. Its phonon energy is from the cell's curvature along Q about that minimum, and its Huang–Rhys factor counts the phonons in its relaxation. A barrier on the curves is the least classical energy at which the two states meet, with the carrier at its band's edge. Tunnelling or a crossing off the line can make a real activation energy far lower, and a repulsive centre's field adds to it. Marcus's is (released − λ)²/4λ, for the mean relaxation energy λ, where the two are within twofold. A capture is inverted if it releases more than the final charge's relaxation energy. Light's energies are vertical ones, between the level and that band's edge. They're given where they lie in the gap and both charges keep the carrier on the defect, and don't show that it glows. A width is at half height, for a Gaussian. It takes one vibration along the line for all those in the cell, and so is narrower than they would give wherever soft and stiff ones both take part. A cross-section is for direct capture by many phonons alone, into one final structure, and is the coefficient over √(3kT/m), with the density-of-states mass. It leaves out capture through excited or hydrogen-like states, other vibrations, Auger capture and light, so a real one can be far larger. The carrier is taken to be in its band, though many oxides trap holes by themselves. A host's atom between the sites, with an empty site beside it, has sometimes just swung aside by about 1 Å, with its bonds whole. A small v is a vacancy.", "notes_with_values_in_HSE06_unless_they_name_another_method": ["Some of these results are doubtful; see the notes after them."], "band_gap_eV": {"HSE06": 3.14, "DD-r²SCAN": 3.5, "HISS": 3.68, "r²SCAN": 2.61}, "level_above_valence_band_eV": {"HSE06": 1.83, "DD-r²SCAN": 1.76, "HISS": 2.16, "r²SCAN": 1.19}, "distance_between_the_minima_u½Å": {"HSE06": 2.02, "DD-r²SCAN": 2.0, "HISS": 2.02, "r²SCAN": 2.0}, "longest_move_of_an_atom_Å": {"HSE06": 0.39, "DD-r²SCAN": 0.39, "HISS": 0.39, "r²SCAN": 0.4}, "part_of_each_relaxation_energy_from_ions_beyond_the_cell_eV": 0.09, "states": [{"charge": 1, "net_spin_μB": 0, "structure_in_HSE06": "One O lies 0.88 Å from a 4-fold site of C, with 1 N at 1.41 Å and 2 Si at 1.66 to 1.88 Å. One N lies 0.56 Å from a 4-fold site of C, with 1 O at 1.41 Å and 3 Si at 1.82 to 2.00 Å. Those two atoms are 1.41 Å apart.", "relaxation_energy_eV": {"HSE06": 2.17, "DD-r²SCAN": 2.06, "HISS": 2.59, "r²SCAN": 1.63}, "phonon_energy_meV": {"HSE06": 105, "DD-r²SCAN": 104, "HISS": 114, "r²SCAN": 97}, "Huang_Rhys_factor": {"HSE06": 21.0, "DD-r²SCAN": 20.0, "HISS": 23.0, "r²SCAN": 17.0}}, {"charge": 0, "net_spin_μB": 1, "structure_in_HSE06": "One O lies between the sites, with 2 Si at 1.59 to 1.69 Å and 1 N at 1.94 Å. One N lies 0.76 Å from a 4-fold site of C, with 3 Si at 1.75 to 1.97 Å and 1 O at 1.94 Å. Those two atoms are 1.94 Å apart.", "relaxation_is_a_rough_one_from_an_extended_curve_in": "HSE06, DD-r²SCAN, HISS and r²SCAN", "relaxation_energy_eV": {"HSE06": 2.69, "DD-r²SCAN": 2.69, "HISS": 3.04, "r²SCAN": 2.4}, "phonon_energy_meV": {"HSE06": 68, "DD-r²SCAN": 69, "HISS": 71, "r²SCAN": 66}, "Huang_Rhys_factor": {"HSE06": 39.0, "DD-r²SCAN": 38.0, "HISS": 42.0, "r²SCAN": 36.0}}], "electron_capture": {"reaction": "O_C–N_i(+1) + e⁻ → O_C–N_i(0)", "centre": "attractive", "energy_released_eV": {"HSE06": 1.31, "DD-r²SCAN": 1.74, "HISS": 1.52, "r²SCAN": 1.41}, "barrier_rests_on_an_extended_curve_in": "HSE06, DD-r²SCAN, HISS and r²SCAN", "barrier_on_the_curves_eV": {"HSE06": "0.0 to 0.3, by where the extension begins", "DD-r²SCAN": "0.0 to 0.1, by where the extension begins", "HISS": "0.0 to 0.3, by where the extension begins", "r²SCAN": "0.0 to 0.2, by where the extension begins"}, "Marcus's_barrier_eV": {"HSE06": 0.13, "DD-r²SCAN": 0.04, "HISS": 0.15, "r²SCAN": 0.04}, "no_cross_section": "No usable electron–phonon coupling was obtained."}, "hole_capture": {"reaction": "O_C–N_i(0) + h⁺ → O_C–N_i(+1)", "centre": "neutral", "energy_released_eV": {"HSE06": 1.83, "DD-r²SCAN": 1.76, "HISS": 2.16, "r²SCAN": 1.19}, "barrier_on_the_curves_eV": {"HSE06": 0.04, "DD-r²SCAN": 0.03, "HISS": 0.04}, "Marcus's_barrier_eV": {"HSE06": 0.04, "DD-r²SCAN": 0.04, "HISS": 0.04, "r²SCAN": 0.08}, "doubts_on_the_cross_section": "In HSE06, DD-r²SCAN, HISS and r²SCAN the curves cross close to the minimum at which the coupling was taken, where a coupling that is linear in the move vanishes, so the cross-section may be off tenfold or more, mostly by being too small.", "direct_multiphonon_cross_section_at_300_K_cm²": {"HSE06": 3.9e-15, "DD-r²SCAN": 4e-15, "HISS": 3.3e-15, "r²SCAN": 2.5e-15}, "its_range_among_the_hybrids_in_decades": 0.1, "in_HSE06": {"coupling_eV_per_u½Å": 0.27, "coupling_taken_at": "O_C–N_i(0)", "Sommerfeld_factor_at_300_K": 1.0, "coefficient_at_300_K_cm³_per_s": 3.6e-08, "cross_section_cm²": {"150 K": 5.2e-15, "450 K": 3.5e-15}, "its_activation_energy_near_300_K_eV": -0.01}}, "agreement_between_methods": {"the_level_lies": {"in the gap's upper half": "HSE06, DD-r²SCAN and HISS", "in the gap's lower half": "r²SCAN"}, "the_electron's_capture_is": {"not inverted": "HSE06, DD-r²SCAN, HISS and r²SCAN"}, "the_hole's_capture_is": {"not inverted": "HSE06, DD-r²SCAN, HISS and r²SCAN"}, "range_of_λ_among_the_hybrids_as_percent_of_its_mean": 17}, "atoms_in_HSE06": {"orbital_that_takes_the_carrier": "By Löwdin's projections at x = 0.5 and one k-point, which can make like atoms differ, it has 48% on N1 (mostly p) and 29% on O1 (mostly p), and 2% on the half of the atoms that is furthest from the defect.", "bonds_and_near_distances_that_change_most_Å_from_+1_to_0": ["O1–N1 1.407 → 1.944", "Si4–O1 1.880 → 1.688", "Si3–N1 1.830 → 1.751", "Si2–N1 1.823 → 1.749", "Si1–O1 1.664 → 1.593", "Si4–C3 1.867 → 1.919"], "columns": "atom | place at x = 0, in Å from the defect's middle | move to x = 1, in Å | moments at x = 0 and 1, in μB | Bader charges likewise", "nearest_atoms": ["O1 | -0.60 0.01 0.37 | -0.22 0.20 0.26 | 0.00 0.21 | -1.20 -1.56", "N1 | 0.60 -0.01 -0.37 | 0.17 0.02 -0.10 | 0.00 0.54 | -1.37 -1.83", "Si1 | -1.75 -1.16 0.67 | 0.01 0.07 0.02 | 0.00 0.01 | 2.96 2.97", "Si2 | 1.82 -1.05 0.49 | -0.02 0.01 -0.02 | 0.00 0.03 | 2.92 2.93", "Si3 | 0.21 -0.12 -2.15 | 0.01 0.00 0.03 | 0.00 0.03 | 2.93 2.94", "Si4 | 0.14 1.72 0.53 | -0.03 -0.12 -0.02 | 0.00 0.01 | 2.94 2.99", "C1 | 1.73 0.78 -2.68 | 0.01 0.01 -0.03 | 0.00 0.03 | -2.87 -2.84", "C2 | 3.28 -0.12 -0.14 | 0.03 0.00 0.01 | 0.00 0.03 | -2.87 -2.85", "C3 | 1.68 2.57 -0.12 | -0.01 -0.02 0.00 | 0.00 0.00 | -2.85 -2.84"]}, "curves_in_HSE06": {"columns": "x | Q in u½Å | the cell's energy in eV above its own minimum, of O_C–N_i(+1) | of O_C–N_i(0). Brackets mark a point that the curve leaves out, as one charge's electrons are changing their state there or before it, and a dash one that wasn't obtained.", "points": ["-0.55 | -1.11 | 2.650 | (3.939)", "-0.43 | -0.87 | 1.441 | (2.729)", "-0.30 | -0.61 | 0.631 | (1.913)", "-0.19 | -0.39 | 0.236 | (1.512)", "0.00 | 0.00 | 0.000 | (1.264)", "0.25 | 0.50 | 0.260 | (1.425)", "0.50 | 1.01 | 0.832 | 0.682", "0.75 | 1.51 | 1.487 | 0.155", "1.00 | 2.02 | 2.080 | 0.000", "1.23 | 2.49 | 2.512 | 0.108", "1.56 | 3.14 | (3.021) | 0.555", "1.92 | 3.87 | (3.716) | 1.372", "2.31 | 4.65 | – | 2.589"]}, "host_crystal": {"primitive_cell_Å": ["3.0779 0.0000 0.0000", "-1.5390 2.6655 0.0000", "0.0000 0.0000 10.0772"], "supercell_matrix": [[0, 4, 0], [2, -1, -1], [-5, -2, 0]], "nearest_image_Å": 12.3, "means_over_directions_in_r²SCAN": {"optical_permittivity": 6.64, "static_permittivity": 10.0, "mean_longitudinal_optical_phonon_meV": 121}, "masses_of_one_band_and_valley_in_HSE06": {"electron": {"density_of_states": 0.35, "harmonic_mean": 0.34}, "hole": {"density_of_states": 1.6, "harmonic_mean": 0.68}}}, "notes_on_the_results": {"notes_with_values_in_HSE06_unless_they_name_another_method": ["This O_C–N_i(+1) lies 0.33 eV above the lowest that was found at that charge, which lies on the hexagonal site of C. The level between the two charges' lowest states, which needs a change of site, is at 2.16 eV from the valence band's edge.", "The search for starts, in HSE06 or r²SCAN, met a state well under its own lowest O_C–N_i(+1), at this charge or another, in which the host had rearranged further or another defect had formed. That state wasn't taken as a start.", "At the other charge's structure O_C–N_i(+1) has a lower electronic state than the one whose values are given: by 0.07 eV in DD-r²SCAN (net spin 0.5 μB), 0.07 eV in HISS (net spin 0.5 μB) and 0.11 eV in r²SCAN (net spin 0.5 μB).", "In O_C–N_i(0), O has left its site.", "The search for starts, in HSE06 or r²SCAN, met a state well under its own lowest O_C–N_i(0), at this charge or another, in which the host had rearranged further or another defect had formed. That state wasn't taken as a start.", "In DD-r²SCAN the carrier changes its orbital on the defect between the minima. The curves keep to one orbital, so barriers beyond that change are less sure."]}, "run_times": ["HSE06 relaxation and search for lower electronic states in our DFT code, 4 runs (161 atoms): 24 to 42 s each on one H100.", "HSE06 in our DFT code: both charges' relaxations, the points of both curves, and the searches for lower electronic states (161 atoms): 275 s on one H100.", "HSE06 relaxation of the perfect supercell, and band edges in the primitive cell, in our DFT code (160 atoms): 17 s on one H200.", "HSE06 electron–phonon couplings with the band edges in our DFT code (161 atoms): 94 s on one H100.", "DD-r²SCAN in our DFT code: both charges' relaxations, the points of both curves, and the searches for lower electronic states (161 atoms): 346 s on one H100.", "DD-r²SCAN relaxation of the perfect supercell, and band edges in the primitive cell, in our DFT code (160 atoms): 22 s on one H200.", "HISS in our DFT code: both charges' relaxations, the points of both curves, and the searches for lower electronic states (161 atoms): 321 s on one H100.", "HISS relaxation of the perfect supercell, and band edges in the primitive cell, in our DFT code (160 atoms): 24 s on one H200.", "r²SCAN in our DFT code: both charges' relaxations, the points of both curves, and the searches for lower electronic states (161 atoms): 1,591 s on 32 vCPUs (AMD EPYC 9755).", "r²SCAN relaxation of the perfect supercell, and band edges in the primitive cell, in our DFT code (160 atoms): 27 s on 32 vCPUs (AMD EPYC)."]}